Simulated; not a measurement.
{"formula": "Li2TaNbO6", "space_group": "P4mm", "property": "pair of antisites", "of": {"defect": "two of Li, Nb and Ta on each other's sites", "charge": 0}, "method": {"name": "r²SCAN supercell, relaxed in a fixed cell", "program": "dft", "known_error": "It wasn't checked against measurement; in our tests larger cells changed it by up to 0.52 eV, and may change it by more where the two atoms aren't neighbours or leave their sites."}, "notes": ["Only the neutral defect was calculated, though in a crystal with a gap a charged one may cost less.", "The values leave out spin–orbit coupling.", "The remaining notes are on the crystal's structure and ground state.", "The gap in r²SCAN is typically 20 to 30% too narrow, by our tests."], "values": {"energy_to_exchange_two_nearby_atoms_eV": null}, "structure": {"cell": {"a": 5.526, "c": 4.07}, "sites": [["Li", "2c", 0.5, 0, 0], ["Ta", "1a", 0, 0, 0.2643], ["Nb", "1b", 0.5, 0.5, 0.2705], ["O", "1a", 0, 0, 0.7101], ["O", "1b", 0.5, 0.5, 0.7084], ["O", "4d", 0.25, 0.25, 0.1854]], "relaxed_in": "r²SCAN", "starting_structure": "a calculated one from the Alexandria database"}, "ground_state": {"method": "r²SCAN", "program": "dft", "energy_above_hull_meV_per_atom": 91, "magnetic_order": "none"}, "notes_on_the_results": {"notes": ["Its energy isn't settled. The crystal itself has a lower form, into which the defect lets it relax. With both atoms back on their own sites, the supercell of 80 atoms relaxes to 3 meV per atom under the crystal, or 0.24 eV in all. There O has moved furthest, by 0.31 Å, and to within 0.1 Å the space group is Cmc2_1. In a supercell of 80 atoms that repeats every 11.1 Å, the calculation gave 0.01 eV for the exchange of Nb–Ta (3.91 Å). The swap is set against the supercell relaxed without it, which lies 0.24 eV under the undistorted crystal. A lone swap's energy in this crystal may be very different, so nothing here counts as a value. A learned potential (PET-OMat) finds the crystal itself ready to distort, as DFT does, so DFT started from the undistorted crystal. Other minima weren't looked for, and one may be lower."]}, "run_times": {"this_property": ["The learned potential PET-OMat, relaxations of a supercell with an antisite pair (80 atoms, 3 defect positions): 81 s on 16 vCPUs (AMD EPYC).", "r²SCAN relaxation in a fixed cell, 4 runs (80 atoms, 2×2×2 k-mesh): from 23 s (7 steps) to 60 s (16 steps) on 16 vCPUs (AMD EPYC), summing to 3.0 min.", "r²SCAN single point, 8 runs (80 atoms): from 20 s to 28 s (both of those: 2×2×2 k-mesh, spin-polarised) on 16 vCPUs (AMD EPYC), summing to 3.2 min.", "r²SCAN single point, 2 runs (10 atoms): 5 s (64 k-points) and 6 s (128 k-points) on 4 vCPUs (AMD EPYC).", "Together these used 2.0 vCPU-hours.", "Its runs, timed or not, include those on the perfect crystal."]}}